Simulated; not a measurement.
{"case": "Al in place of Ge or Si at the interface of Ge on Si(001)", "method": "The results below are calculated by density functional theory, and not measured. Each follows the name of its functional. The learned potential PET-MAD relaxed 161 starting structures. From its lowest and displacements of the best, r²SCAN in our DFT code (PAW, 500 eV, Gaussian smearing of 0.1 eV) relaxed 20 to 0.02 eV/Å on a shifted 3×3 k-mesh, and gave the listed sites' values on 7×7. The cell keeps the clean superlattice's size. HSE06, also in our DFT code, ran on the whole cell at r²SCAN's structures. Its value is its difference from r²SCAN on 3×3, added to r²SCAN's. Taking that on 2×2 instead moves the energies and shifts that are given by up to 0.01 eV. Band edges are the bulk crystal's in the same functional, placed in the cell by the potential at its atoms. For the lower density, only each region's lowest site, and any undistorted rival of a distorted one, were relaxed again by r²SCAN in a wider cell, with spin where they had it and values on 4×4. The meshes leave a change of under about 0.03 eV between the densities unresolved. A site has spin only where a moment is given. Nothing has spin–orbit coupling.", "check_against_measurements": "Eight partition energies, of B, P and As between Si or Ge and SiGe and of Be and Zn at junctions on GaAs and InP, were compared with values worked out from measured concentrations, after scaling to the measured alloy where that differed. r²SCAN had the preferred side right in all eight and missed them by 0.05 eV (root mean square), and HSE06 by 0.07 eV, against 0.12 eV for guessing no preference. Arsenic was tested only against Ge, and the values on Si are means over two ordered alloys, of which that with 25% Ge gave P no preference. No measurement tested the segregation energies to the interface itself, the shifts, the offsets, any interstitial, any other dopant or host, or any other sort of junction.", "numerical_checks": "In 13 cases at such junctions, r²SCAN single points in VASP came within 0.02 eV of our DFT code's for one segregation energy each and any shift, and a finer k-mesh moved those by up to 0.02 eV. A longer search found no lower site for that energy. In eight more, with Li, Na, Cu, Br, Tl, Pb, Sc and Cd, r²SCAN in VASP came within 0.03 eV.", "limits": "This is one ordered interface at 0 K, with one dopant atom in each cell. It has no steps, dislocations, vacancies, clusters or second phases, which can dominate a real sample, and nothing tests whether so much of the dopant would dissolve.", "interface": "Calculated figures here are r²SCAN's, unless another method is named. The cell is a coherent (001) superlattice of 27 Å of Si and 29 Å of Ge, in the diamond structure, at r²SCAN's lattice constant of Si (a = 5.444 Å). The Ge is compressed by 4.1% in the plane. In r²SCAN the clean cell has a gap of only 0.17 eV on a k-mesh through Γ, so a small shift of the bands can move charge between the layers. The atoms and the period were relaxed in r²SCAN from the ideal lattice's sites. No intermixed or stepped interface was tried, and there are no dislocations.", "definitions": "The segregation energy is that of the cell with Al on the lowest site found at the interface, less that with it on the lowest found in one side's interior, both in place of Ge or Si. It is negative where the dopant prefers the interface, which reaches from about 3.6 Å under the boundary to 2.9 Å over it. The boundary is the height at which Si, below, meets Ge. The energies in sites count from that lowest site at the interface. Every cell is neutral and has one dopant, so in an interior too the dopants form a sheet. Its carriers can pass to the other side, 1 to 2 nm away, so that reference isn't a bulk crystal's at a set Fermi level. The shift is the rise that the dopant gives to the bands of Ge against those of Si, from the electrostatic potential at each side's deep atoms, followed along its slope to the boundary. Only one of the cell's two interfaces is doped. An offset is the edge of Ge less that of Si. Al was also tried as an interstitial, with DFT only where the potential put that near the lowest. Sites that replace different atoms are compared at the chemical potentials that the crystals Si and Ge set.", "dopant_density_in_1e14_per_cm2": 1.69, "segregation_energy_eV": {"from the interior of Si": {"r2SCAN": -0.65, "HSE06": -0.66}, "from the interior of Ge": {"r2SCAN": 0.1, "HSE06": 0.1}}, "band_offset_shift_eV": {"r2SCAN": null, "HSE06": null}, "lowest_site_at_the_interface": {"relaxed_in": "r2SCAN", "place": "the second atomic layer of Ge", "sort": "in place of Ge", "height_over_the_boundary_A": 2.2, "neighbours": "4 Ge at 2.41 to 2.43 Å", "replaces_atom": 85}, "partition_energy_eV": {"inside Ge less inside Si": {"r2SCAN": -0.75, "HSE06": -0.77}}, "band_offsets_eV": {"r2SCAN": {"clean": {"valence": 0.81, "conduction": 0.32}}, "HSE06": {"clean": {"valence": 0.87, "conduction": 0.27}}}, "at_a_lower_density_in_r2SCAN": {"dopant_density_in_1e14_per_cm2": 0.84, "segregation_energy_eV": {"from the interior of Si": -0.58, "from the interior of Ge": 0.1}, "band_offset_shift_eV": null, "neighbours_at_the_interface": "4 Ge at 2.41 to 2.42 Å"}, "sites": [{"relaxed_in": "r2SCAN", "place": "the interior of Si", "sort": "in place of Si", "height_over_the_boundary_A": -14.3, "neighbours": "4 Si at 2.41 to 2.42 Å", "replaces_atom": 37, "counts_as_the_interface": false, "energy_eV": {"r2SCAN": 0.65, "HSE06": 0.66}}, {"relaxed_in": "r2SCAN", "place": "the sixth atomic layer of Si", "sort": "in place of Si", "height_over_the_boundary_A": -7.5, "neighbours": "4 Si at 2.41 Å", "replaces_atom": 57, "counts_as_the_interface": false, "energy_eV": {"r2SCAN": 0.62}}, {"relaxed_in": "r2SCAN", "place": "the third atomic layer of Si", "sort": "in place of Si", "height_over_the_boundary_A": -3.4, "neighbours": "4 Si at 2.41 Å", "replaces_atom": 69, "counts_as_the_interface": true, "energy_eV": {"r2SCAN": 0.52}, "band_offset_shift_eV": {"r2SCAN": null}}, {"relaxed_in": "r2SCAN", "place": "the second atomic layer of Si", "sort": "in place of Si", "height_over_the_boundary_A": -2.1, "neighbours": "4 Si at 2.40 to 2.41 Å", "replaces_atom": 73, "counts_as_the_interface": true, "energy_eV": {"r2SCAN": 0.48}, "band_offset_shift_eV": {"r2SCAN": null}}, {"relaxed_in": "r2SCAN", "place": "the first atomic layer of Si", "sort": "in place of Si", "height_over_the_boundary_A": -0.7, "neighbours": "2 Si at 2.40 Å and 2 Ge at 2.43 Å", "replaces_atom": 77, "counts_as_the_interface": true, "energy_eV": {"r2SCAN": 0.25}, "band_offset_shift_eV": {"r2SCAN": null}}, {"relaxed_in": "r2SCAN", "place": "the first atomic layer of Ge", "sort": "in place of Ge", "height_over_the_boundary_A": 0.7, "neighbours": "2 Si at 2.39 Å and 2 Ge at 2.43 Å", "replaces_atom": 81, "counts_as_the_interface": true, "energy_eV": {"r2SCAN": 0.21}, "band_offset_shift_eV": {"r2SCAN": null}}, {"relaxed_in": "r2SCAN", "place": "the second atomic layer of Ge", "sort": "in place of Ge", "height_over_the_boundary_A": 2.2, "neighbours": "4 Ge at 2.41 to 2.43 Å", "replaces_atom": 85, "counts_as_the_interface": true, "energy_eV": {"r2SCAN": 0.0, "HSE06": 0.0}, "band_offset_shift_eV": {"r2SCAN": null, "HSE06": null}}, {"relaxed_in": "r2SCAN", "place": "the interior of Ge", "sort": "in place of Ge", "height_over_the_boundary_A": 13.8, "neighbours": "4 Ge at 2.41 Å", "replaces_atom": 117, "counts_as_the_interface": false, "energy_eV": {"r2SCAN": -0.1, "HSE06": -0.1}}], "change_in_an_electrons_potential_energy": {"about": "In r²SCAN, with the dopant on that lowest site: the median over the other atoms in slices of 4 Å, against the deep atoms of Si.", "height_over_the_boundary_A": [-26, -22, -18, -14, -10, -6, -2, 2, 7, 10, 14, 18, 22, 25, 28], "eV": [-0.14, -0.1, -0.06, -0.01, 0.04, 0.09, 0.17, 0.13, -0.07, -0.17, -0.21, -0.21, -0.2, -0.18, -0.16]}, "why_null": ["For r²SCAN's shift, HSE06's shift, the lower density's shift and a shift in sites: the doped cell has a partly filled band or bent bands, so that the shift depends on where it's read."], "structures": {"about": "Cartesian positions in Å, both relaxed in r²SCAN. The doped one has the lowest site at the interface, and began from PET-MAD's relaxed structure. Atoms count from 1.", "cell": [[7.6995, 0.0, 0.0], [0.0, 7.6995, 0.0], [0.0, 0.0, 56.3538]], "boundary_z": 27.24, "clean": ["Si -0.001 0.001 0.698", "Si -0.001 3.850 0.698", "Si 3.849 0.000 0.698", "Si 3.849 3.850 0.699", "Si 1.924 0.000 2.054", "Si 1.924 3.850 2.054", "Si 5.774 0.000 2.054", "Si 5.774 3.850 2.054", "Si 1.924 1.925 3.415", "Si 1.924 5.775 3.416", "Si 5.774 1.925 3.415", "Si 5.774 5.775 3.416", "Si -0.001 1.925 4.776", "Si -0.001 5.775 4.776", "Si 3.849 1.925 4.776", "Si 3.849 5.775 4.776", "Si -0.001 0.000 6.136", "Si -0.001 3.850 6.136", "Si 3.849 0.000 6.137", "Si 3.849 3.850 6.136", "Si 1.924 0.000 7.497", "Si 1.924 3.850 7.497", "Si 5.774 0.001 7.497", "Si 5.774 3.850 7.497", "Si 1.924 1.925 8.858", "Si 1.924 5.775 8.857", "Si 5.774 1.926 8.857", "Si 5.774 5.775 8.857", "Si -0.001 1.925 10.218", "Si -0.001 5.775 10.218", "Si 3.849 1.925 10.218", "Si 3.849 5.775 10.218", "Si -0.001 0.000 11.578", "Si -0.001 3.850 11.578", "Si 3.849 0.000 11.578", "Si 3.849 3.850 11.578", "Si 1.924 0.000 12.939", "Si 1.924 3.850 12.939", "Si 5.774 0.000 12.939", "Si 5.774 3.850 12.939", "Si 1.924 1.925 14.299", "Si 1.924 5.775 14.299", "Si 5.774 1.925 14.299", "Si 5.774 5.775 14.299", "Si -0.001 1.925 15.660", "Si -0.001 5.774 15.660", "Si 3.849 1.925 15.660", "Si 3.849 5.775 15.660", "Si -0.001 0.000 17.020", "Si -0.001 3.850 17.020", "Si 3.849 0.000 17.020", "Si 3.849 3.850 17.020", "Si 1.924 0.000 18.381", "Si 1.924 3.850 18.381", "Si 5.774 0.000 18.381", "Si 5.774 3.850 18.381", "Si 1.925 1.925 19.741", "Si 1.924 5.775 19.741", "Si 5.774 1.925 19.741", "Si 5.774 5.775 19.741", "Si 0.000 1.924 21.102", "Si -0.001 5.774 21.102", "Si 3.850 1.924 21.102", "Si 3.849 5.774 21.101", "Si -0.001 -0.001 22.462", "Si -0.001 3.849 22.462", "Si 3.849 -0.001 22.462", "Si 3.849 3.849 22.462", "Si 1.924 -0.001 23.822", "Si 1.924 3.849 23.823", "Si 5.773 0.000 23.822", "Si 5.774 3.849 23.823", "Si 1.924 1.924 25.184", "Si 1.925 5.774 25.184", "Si 5.774 1.924 25.184", "Si 5.774 5.774 25.184", "Si -0.001 1.924 26.540", "Si 0.000 5.774 26.540", "Si 3.849 1.924 26.540", "Si 3.849 5.774 26.540", "Ge -0.002 -0.001 27.943", "Ge -0.001 3.849 27.943", "Ge 3.848 -0.001 27.943", "Ge 3.849 3.849 27.943", "Ge 1.923 0.000 29.405", "Ge 1.924 3.849 29.405", "Ge 5.773 -0.001 29.405", "Ge 5.774 3.850 29.404", "Ge 1.925 1.925 30.861", "Ge 1.925 5.774 30.861", "Ge 5.775 1.925 30.861", "Ge 5.775 5.774 30.861", "Ge 0.000 1.925 32.319", "Ge 0.000 5.775 32.319", "Ge 3.850 1.925 32.318", "Ge 3.850 5.774 32.319", "Ge -0.001 0.000 33.777", "Ge -0.001 3.850 33.777", "Ge 3.849 0.000 33.776", "Ge 3.848 3.849 33.777", "Ge 1.924 0.001 35.235", "Ge 1.924 3.850 35.235", "Ge 5.774 0.000 35.235", "Ge 5.774 3.850 35.235", "Ge 1.925 1.925 36.694", "Ge 1.924 5.775 36.692", "Ge 5.775 1.925 36.693", "Ge 5.774 5.775 36.693", "Ge 0.000 1.924 38.151", "Ge -0.001 5.775 38.151", "Ge 3.850 1.926 38.151", "Ge 3.849 5.775 38.151", "Ge 0.000 0.000 39.610", "Ge -0.001 3.850 39.609", "Ge 3.849 0.001 39.609", "Ge 3.849 3.851 39.609", "Ge 1.925 0.001 41.067", "Ge 1.924 3.851 41.067", "Ge 5.774 0.000 41.067", "Ge 5.774 3.850 41.067", "Ge 1.924 1.926 42.525", "Ge 1.924 5.775 42.525", "Ge 5.774 1.925 42.525", "Ge 5.774 5.774 42.526", "Ge -0.001 1.926 43.983", "Ge -0.001 5.775 43.983", "Ge 3.849 1.925 43.983", "Ge 3.849 5.775 43.983", "Ge 0.000 0.001 45.441", "Ge 0.000 3.850 45.441", "Ge 3.850 0.000 45.441", "Ge 3.850 3.850 45.442", "Ge 1.925 0.000 46.899", "Ge 1.925 3.849 46.899", "Ge 5.775 0.001 46.899", "Ge 5.775 3.851 46.900", "Ge 1.924 1.925 48.357", "Ge 1.924 5.774 48.357", "Ge 5.773 1.926 48.357", "Ge 5.774 5.776 48.357", "Ge -0.001 1.925 49.815", "Ge 0.000 5.775 49.816", "Ge 3.849 1.925 49.816", "Ge 3.849 5.775 49.815", "Ge 0.000 0.001 51.274", "Ge 0.000 3.850 51.273", "Ge 3.850 0.000 51.273", "Ge 3.850 3.851 51.273", "Ge 1.925 0.001 52.732", "Ge 1.925 3.850 52.731", "Ge 5.775 0.000 52.731", "Ge 5.775 3.850 52.731", "Ge 1.924 1.926 54.187", "Ge 1.924 5.775 54.187", "Ge 5.774 1.925 54.187", "Ge 5.774 5.775 54.187", "Ge -0.001 1.925 55.649", "Ge -0.001 5.775 55.649", "Ge 3.849 1.925 55.649", "Ge 3.849 5.775 55.649"], "doped": ["Si 0.010 0.005 0.702", "Si 0.010 3.855 0.702", "Si 3.860 0.005 0.702", "Si 3.860 3.855 0.702", "Si 1.935 0.005 2.056", "Si 1.935 3.855 2.056", "Si 5.784 0.005 2.056", "Si 5.784 3.855 2.056", "Si 1.934 1.930 3.416", "Si 1.934 5.780 3.416", "Si 5.784 1.930 3.416", "Si 5.784 5.780 3.416", "Si 0.009 1.930 4.775", "Si 0.009 5.780 4.775", "Si 3.859 1.930 4.775", "Si 3.859 5.780 4.775", "Si 0.009 0.005 6.134", "Si 0.009 3.855 6.134", "Si 3.859 0.006 6.134", "Si 3.859 3.855 6.134", "Si 1.934 0.006 7.492", "Si 1.934 3.855 7.493", "Si 5.784 0.006 7.493", "Si 5.784 3.856 7.493", "Si 1.934 1.930 8.851", "Si 1.934 5.780 8.851", "Si 5.783 1.931 8.851", "Si 5.783 5.780 8.851", "Si 0.009 1.931 10.210", "Si 0.009 5.781 10.210", "Si 3.858 1.931 10.210", "Si 3.858 5.781 10.210", "Si 0.008 0.006 11.569", "Si 0.009 3.856 11.569", "Si 3.858 0.006 11.569", "Si 3.858 3.855 11.569", "Si 1.933 0.006 12.929", "Si 1.933 3.856 12.928", "Si 5.783 0.006 12.928", "Si 5.783 3.856 12.927", "Si 1.933 1.931 14.287", "Si 1.933 5.780 14.287", "Si 5.783 1.932 14.286", "Si 5.783 5.780 14.286", "Si 0.008 1.932 15.646", "Si 0.007 5.780 15.646", "Si 3.858 1.932 15.646", "Si 3.858 5.780 15.646", "Si 0.007 0.006 17.003", "Si 0.007 3.856 17.006", "Si 3.859 0.006 17.003", "Si 3.858 3.856 17.006", "Si 1.933 0.006 18.359", "Si 1.933 3.856 18.365", "Si 5.782 0.006 18.364", "Si 5.782 3.856 18.366", "Si 1.932 1.928 19.720", "Si 1.932 5.784 19.720", "Si 5.782 1.930 19.724", "Si 5.782 5.782 19.725", "Si 0.009 1.929 21.081", "Si 0.009 5.785 21.081", "Si 3.854 1.929 21.081", "Si 3.855 5.785 21.081", "Si 0.008 0.007 22.446", "Si 0.013 3.857 22.433", "Si 3.855 0.007 22.445", "Si 3.850 3.856 22.433", "Si 1.931 0.007 23.808", "Si 1.931 3.857 23.802", "Si 5.781 0.007 23.805", "Si 5.781 3.856 23.774", "Si 1.931 1.935 25.168", "Si 1.931 5.779 25.167", "Si 5.781 1.949 25.144", "Si 5.781 5.763 25.143", "Si -0.007 1.929 26.510", "Si -0.007 5.784 26.510", "Si 3.869 1.929 26.510", "Si 3.869 5.784 26.510", "Ge 0.022 0.006 27.899", "Ge 0.015 3.857 27.923", "Ge 3.840 0.007 27.898", "Ge 3.847 3.856 27.924", "Al 1.932 0.006 29.375", "Ge 1.931 3.856 29.412", "Ge 5.781 0.006 29.344", "Ge 5.781 3.856 29.382", "Ge 1.931 1.916 30.871", "Ge 1.932 5.795 30.871", "Ge 5.781 1.919 30.835", "Ge 5.781 5.792 30.835", "Ge 0.006 1.947 32.310", "Ge 0.006 5.762 32.310", "Ge 3.857 1.947 32.309", "Ge 3.857 5.762 32.310", "Ge 0.002 0.004 33.763", "Ge -0.013 3.855 33.796", "Ge 3.862 0.005 33.762", "Ge 3.878 3.854 33.796", "Ge 1.932 0.004 35.219", "Ge 1.932 3.854 35.227", "Ge 5.782 0.004 35.229", "Ge 5.782 3.854 35.266", "Ge 1.934 1.926 36.689", "Ge 1.934 5.781 36.689", "Ge 5.784 1.918 36.706", "Ge 5.783 5.789 36.706", "Ge 0.013 1.925 38.154", "Ge 0.013 5.782 38.153", "Ge 3.854 1.925 38.153", "Ge 3.854 5.782 38.154", "Ge 0.014 0.003 39.616", "Ge 0.011 3.853 39.608", "Ge 3.855 0.004 39.616", "Ge 3.858 3.853 39.609", "Ge 1.935 0.003 41.076", "Ge 1.935 3.853 41.068", "Ge 5.784 0.003 41.068", "Ge 5.785 3.853 41.065", "Ge 1.935 1.930 42.530", "Ge 1.935 5.775 42.530", "Ge 5.785 1.929 42.526", "Ge 5.785 5.777 42.526", "Ge 0.009 1.929 43.986", "Ge 0.009 5.777 43.986", "Ge 3.861 1.928 43.986", "Ge 3.861 5.776 43.986", "Ge 0.010 0.003 45.444", "Ge 0.010 3.853 45.445", "Ge 3.861 0.003 45.444", "Ge 3.861 3.852 45.445", "Ge 1.935 0.003 46.903", "Ge 1.935 3.853 46.903", "Ge 5.785 0.003 46.903", "Ge 5.785 3.853 46.905", "Ge 1.935 1.928 48.362", "Ge 1.935 5.778 48.362", "Ge 5.785 1.928 48.363", "Ge 5.785 5.778 48.363", "Ge 0.011 1.928 49.821", "Ge 0.011 5.778 49.821", "Ge 3.860 1.928 49.821", "Ge 3.860 5.778 49.821", "Ge 0.010 0.004 51.279", "Ge 0.010 3.853 51.279", "Ge 3.860 0.004 51.279", "Ge 3.860 3.853 51.279", "Ge 1.935 0.004 52.737", "Ge 1.935 3.854 52.737", "Ge 5.785 0.005 52.737", "Ge 5.785 3.854 52.737", "Ge 1.935 1.929 54.193", "Ge 1.935 5.779 54.193", "Ge 5.785 1.929 54.193", "Ge 5.785 5.779 54.193", "Ge 0.010 1.930 55.654", "Ge 0.010 5.780 55.654", "Ge 3.860 1.930 55.654", "Ge 3.860 5.780 55.654"]}, "run_times": ["r²SCAN relaxation in our DFT code, 21 runs (160 atoms): 106 to 459 s each on 16 vCPUs (AMD EPYC).", "search of the dopant's sites with the learned potential PET-MAD (160 atoms): 277 s on 16 vCPUs (Intel Xeon).", "r²SCAN single point in our DFT code, 18 runs (2 to 160 atoms): 4 to 282 s each on 16 vCPUs (AMD EPYC).", "r²SCAN single point in our DFT code, 13 runs (160 to 320 atoms): 180 to 533 s each on 32 vCPUs (AMD EPYC).", "HSE06 single point in our DFT code, 8 runs (160 atoms): 99 to 273 s each on 32 vCPUs (AMD EPYC).", "HSE06 single point in our DFT code, 2 runs (2 atoms): 7 to 8 s each on 16 vCPUs (AMD EPYC).", "r²SCAN relaxation in our DFT code, 4 runs (320 atoms): 99 to 247 s each on 32 vCPUs (AMD EPYC).", "r²SCAN band edges of a bulk crystal in our DFT code, 4 runs (2 atoms): 4 to 6 s each on 16 vCPUs (AMD EPYC).", "HSE06 band edges of a bulk crystal in our DFT code, 2 runs (2 atoms): 6 to 8 s each on 16 vCPUs (AMD EPYC)."]}